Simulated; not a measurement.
{"formula": "Ga13Al3", "space_group": "P1", "property": "electric field gradients and quadrupole couplings", "method": {"name": "r²SCAN", "program": "dft", "known_error": "In our tests on 74 crystals, 83 quadrupole couplings of various elements lay typically 10% from the measured ones, and within 25% four times in five, though small ones can be far off."}, "notes": ["The gradients are for atoms at rest. Vzz is the tensor's principal value of largest size. A coupling is the size of eQVzz/h, for the isotope's tabulated quadrupole moment Q (Stone, IAEA, INDC(NDS)-0833, 2021). A site's number counts its element's sites in the structure's order."], "caution": "Some of these results are doubtful; see the notes after them.", "values": {"sites": {"Ga1": {"Vzz_1e21_V_per_m2": -1.49, "asymmetry": 0.43, "isotope": "69Ga", "quadrupole_coupling_size_MHz": 6.18, "highest_NQR_line_MHz": 3.18}, "Ga2": {"Vzz_1e21_V_per_m2": -3.67, "asymmetry": 0.33, "isotope": "69Ga", "quadrupole_coupling_size_MHz": 15.2, "highest_NQR_line_MHz": 7.73}, "Ga3": {"Vzz_1e21_V_per_m2": -3.51, "asymmetry": 0.12, "isotope": "69Ga", "quadrupole_coupling_size_MHz": 14.5, "highest_NQR_line_MHz": 7.28}, "Ga4": {"Vzz_1e21_V_per_m2": -1.99, "asymmetry": 0.4, "isotope": "69Ga", "quadrupole_coupling_size_MHz": 8.23, "highest_NQR_line_MHz": 4.22}, "Ga5": {"Vzz_1e21_V_per_m2": -0.74, "asymmetry": 0.63, "isotope": "69Ga", "quadrupole_coupling_size_MHz": 3.05, "highest_NQR_line_MHz": 1.62}, "Ga6": {"Vzz_1e21_V_per_m2": -2.24, "asymmetry": 0.77, "isotope": "69Ga", "quadrupole_coupling_size_MHz": 9.25, "highest_NQR_line_MHz": 5.06}, "Ga7": {"Vzz_1e21_V_per_m2": -2.91, "asymmetry": 0.37, "isotope": "69Ga", "quadrupole_coupling_size_MHz": 12.0, "highest_NQR_line_MHz": 6.15}, "Ga8": {"Vzz_1e21_V_per_m2": 1.5, "asymmetry": 0.82, "isotope": "69Ga", "quadrupole_coupling_size_MHz": 6.18, "highest_NQR_line_MHz": 3.42}, "Ga9": {"Vzz_1e21_V_per_m2": 1.71, "asymmetry": 0.78, "isotope": "69Ga", "quadrupole_coupling_size_MHz": 7.07, "highest_NQR_line_MHz": 3.87}, "Ga10": {"Vzz_1e21_V_per_m2": -2.98, "asymmetry": 0.44, "isotope": "69Ga", "quadrupole_coupling_size_MHz": 12.3, "highest_NQR_line_MHz": 6.35}, "Ga11": {"Vzz_1e21_V_per_m2": -3.84, "asymmetry": 0.35, "isotope": "69Ga", "quadrupole_coupling_size_MHz": 15.9, "highest_NQR_line_MHz": 8.11}, "Ga12": {"Vzz_1e21_V_per_m2": 1.93, "asymmetry": 0.88, "isotope": "69Ga", "quadrupole_coupling_size_MHz": 8.0, "highest_NQR_line_MHz": 4.49}, "Ga13": {"Vzz_1e21_V_per_m2": 1.52, "asymmetry": 0.6, "isotope": "69Ga", "quadrupole_coupling_size_MHz": 6.29, "highest_NQR_line_MHz": 3.33}, "Al1": {"Vzz_1e21_V_per_m2": 0.76, "asymmetry": 0.22, "Vzz_axis": "at 88° to its shortest bond (to Ga)", "isotope": "27Al", "quadrupole_coupling_size_MHz": 2.71, "highest_NQR_line_MHz": 0.805}, "Al2": {"Vzz_1e21_V_per_m2": 0.91, "asymmetry": 0.41, "Vzz_axis": "at 83° to its shortest bond (to Ga)", "isotope": "27Al", "quadrupole_coupling_size_MHz": 3.22, "highest_NQR_line_MHz": 0.938}, "Al3": {"Vzz_1e21_V_per_m2": 0.72, "asymmetry": 0.34, "Vzz_axis": "at 90° to its shortest bond (to Ga)", "isotope": "27Al", "quadrupole_coupling_size_MHz": 2.56, "highest_NQR_line_MHz": 0.75}}}, "structure": {"cell": {"a": 5.479, "b": 5.385, "c": 10.006, "alpha": 90.96, "beta": 96.39, "gamma": 104.16}, "sites": [["Ga", "1a", 0, 0, 0], ["Ga", "1a", 0.0001, 0.2475, 0.7541], ["Ga", "1a", 0.0619, 0.6958, 0.5116], ["Ga", "1a", 0.0654, 0.9545, 0.267], ["Ga", "1a", 0.1805, 0.2181, 0.507], ["Ga", "1a", 0.3778, 0.4755, 1.0101], ["Ga", "1a", 0.3837, 0.7487, 0.7553], ["Ga", "1a", 0.4995, 0.0017, 0.9977], ["Ga", "1a", 0.5651, 0.9421, 0.2691], ["Ga", "1a", 0.6784, 0.1904, 0.5138], ["Ga", "1a", 0.6888, 0.4695, 0.2644], ["Ga", "1a", 0.8771, 0.4717, 1.0116], ["Ga", "1a", 0.8837, 0.7238, 0.7606], ["Al", "1a", 0.1928, 0.4868, 0.2654], ["Al", "1a", 0.5034, 0.2773, 0.7564], ["Al", "1a", 0.5586, 0.6657, 0.5124]], "relaxed_in": "r²SCAN", "starting_structure": "a calculated one from the Alexandria database"}, "ground_state": {"method": "r²SCAN", "program": "dft", "energy_above_hull_meV_per_atom": 94, "magnetic_order": "none"}, "notes_on_the_results": {"notes": ["By Löwdin's projections, Al1's p orbital along the axis of Vzz holds 0.59 electrons, and the two across it 0.63 each on average; Al2's p orbital along the axis of Vzz holds 0.58 electrons, and the two across it 0.63 each on average; Al3's p orbital along the axis of Vzz holds 0.59 electrons, and the two across it 0.63 each on average. These counts move charge from anions to cations, so they compare only between sites with like neighbours, and to about 0.03 electron. In our tests an imbalance of under 0.2 electron followed the gradient poorly.", "At Ga1, Ga2, Ga3, Ga4, Ga5, Ga6, Ga7, Ga8, Ga9, Ga10, Ga11, Ga12 and Ga13, a coarser mesh of k-points may change the gradient by up to a quarter, or by 0.04 × 10²¹ V/m² where it is small.", "Where the asymmetry is near 1, Vzz's sign and axis say little.", "The remaining notes are on the crystal's structure and ground state.", "The crystal's relaxation moved far from the starting structure."]}, "run_times": {"this_property": ["r²SCAN single point with electric field gradients, 2 runs (16 atoms): 41 s (360 k-points) and 71 s (700 k-points) on 16 vCPUs (AMD EPYC).", "r²SCAN single point (16 atoms, 378 k-points): 62 s on 16 vCPUs (AMD EPYC).", "Together these used 46 vCPU-minutes."]}}